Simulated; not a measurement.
{"formula": "Lu2V2O7", "space_group": "Fd-3m", "property": "dielectric response", "method": {"name": "PBEsol+U (U = 2.4 eV on V) perturbation theory, at 0 K, in its magnetic order", "program": "dft", "known_error": "In our tests of PBEsol on magnetic insulators, nearly all with a U, the electronic permittivity was typically 17% above the measured one (17 crystals, whose mean errors ran from 5 to 40%), and the static one typically 15% off, mostly too high, and at worst by about 43% (19, many measured at room temperature)."}, "notes": ["The indices and the reflectance, at normal incidence, hold well below the gap and above the vibrations, and the polarisability is by Clausius and Mossotti's relation.", "Tensors have x along a and y in the plane of a and b, and a Born tensor is that of the atom at its site's listed position, with a row for each direction of the field. An element's sites are numbered in the structure's order.", "The listed frequencies are harmonic, at Γ and transverse, with each degenerate set given once. Stability away from Γ wasn't calculated.", "The remaining notes are on the crystal's structure and ground state.", "r²SCAN+U can choose the wrong magnetic order, or give one to a crystal that really has none.", "A U can give moments to a compound with one d electron that really has none, as it does the metal SrVO₃, and VO₂, whose ions really pair."], "caution": "Some of these results are doubtful; see the notes after them.", "values": {"static_permittivity": 96.9, "electronic_permittivity": 7.19, "ionic_permittivity": 89.7, "refractive_index": 2.68, "principal_refractive_indices": [2.682, 2.682, 2.682], "birefringence": 0.0, "reflectance_below_the_gap": 0.209, "electronic_polarisability_Å3_per_formula_unit": 19.4, "static_permittivity_tensor": [[96.9, 0, 0], [0, 96.9, 0], [0, 0, 96.9]], "electronic_permittivity_tensor": [[7.19, 0, 0], [0, 7.19, 0], [0, 0, 7.19]], "born_charges_e": [{"site": "Lu", "mean": 3.92, "tensor": [[3.92, 0.02, 0.02], [0.02, 3.92, 0.02], [0.02, 0.02, 3.92]]}, {"site": "V", "mean": 6.57, "tensor": [[6.57, -0.25, -0.25], [-0.25, 6.57, -0.25], [-0.25, -0.25, 6.57]]}, {"site": "O1", "mean": -2.64}, {"site": "O2", "mean": -3.06, "tensor": [[-2.24, 0, 0], [0, -3.46, -1.44], [0, -1.44, -3.46]]}], "infrared_active_frequencies_cm-1": [88, 116, 146, 288, 370, 449, 541], "permittivity_that_each_adds": [0.24, 56.3, 21.9, 3.56, 7.34, 0.0, 0.39], "other_optical_frequencies_cm-1": [31, 71, 126, 219, 234, 235, 280, 313, 330, 352, 418, 440, 450, 481, 511, 581, 610, 755], "highest_polar_longitudinal_frequency_cm-1": 683}, "structure": {"origin_choice": 2, "cell": {"a": 9.905}, "sites": [["Lu", "16c", 0, 0, 0], ["V", "16d", 0.5, 0.5, 0.5], ["O", "8a", 0.125, 0.125, 0.125], ["O", "48f", 0.4178, 0.125, 0.125]], "relaxed_in": "r²SCAN+U (U = 1 eV on V)", "starting_structure": "a calculated one from the Materials Project"}, "ground_state": {"method": "r²SCAN+U", "program": "dft", "energy_above_hull_meV_per_atom": 35, "magnetic_order": "ferromagnetic"}, "notes_on_the_results": {"notes": ["Perturbation theory here doesn't take r²SCAN+U with spin, so the crystal was relaxed again in PBEsol+U, with a U of 2.4 eV on V. These results are for that crystal, and the structure that is given is the one from which it began. The new cell is 0.9% smaller, and its gap on the k-mesh is 0.68 eV.", "Of the 89.7 that the ions add to the mean permittivity, 56.3 comes from the vibration at 116 cm⁻¹ (kinetic energy 46% Lu, 29% O and 25% V), 21.9 from that at 146 cm⁻¹ (59% O and 38% Lu) and 7.34 from that at 370 cm⁻¹ (62% V and 35% O). The lowest vibration that adds 0.1 or more is at 88 cm⁻¹ (50% V and 41% Lu), and adds 0.24. The polar vibrations' mean frequency, weighted by what each adds and taken over inverse squares, is 129 cm⁻¹.", "The lowest optical vibration's kinetic energy is 99% Lu, and the highest one's 100% O.", "With so narrow a gap the electronic permittivity can be far off.", "The structure's symmetry forbids piezoelectricity."]}, "run_times": {"this_property": ["PBEsol+U single point, 5 runs (22 atoms, spin-polarised): from 4 s (3×3×3 k-mesh, light settings) to 19 s (6×6×6 k-mesh) on 4 vCPUs (AMD EPYC), summing to 51 s.", "PBEsol+U search for the lowest filling of the orbitals, 2 runs (22 atoms, spin-polarised, light settings): 4 s (16 k-points) and 42 s (2×2×2 k-mesh) on 4 vCPUs (AMD EPYC).", "PBEsol+U relaxation (22 atoms, 4×4×4 k-mesh, spin-polarised, 5 steps): 47 s on 4 vCPUs (AMD EPYC).", "PBEsol+U single point with band energies (22 atoms, 6×6×6 k-mesh, bands at 30 k-points, spin-polarised): 10 s on 16 vCPUs (AMD EPYC).", "PBEsol+U single point with band energies (22 atoms, 6×6×6 k-mesh, bands at 12 k-points, spin-polarised): 27 s on 4 vCPUs (AMD EPYC).", "PBEsol+U DFPT Γ-point phonons, permittivity and Born charges with their ground state (22 atoms, 5×5×5 k-mesh, 6×6×6 k-mesh for the field's response in a reduced basis, spin-polarised): 15 min on 16 vCPUs (Intel Xeon).", "Together these used 4.3 vCPU-hours."]}}